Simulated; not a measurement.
{"formula": "Ca2Sc2Bi2S", "space_group": "I4/mmm", "property": "relaxed structure and formation energy", "method": {"name": "r²SCAN+rVV10", "program": "dft", "known_error": "On compounds with a large volume per atom in our tests, it missed measured formation enthalpies by 0.06 eV per atom and volumes by 1.7% on average. Its competing phases and elements may have used any of our builds. Put on one zero, their energies agreed within 0.13 meV per atom in nine of ten, but about one magnetic run in fifty ended in another state."}, "notes": ["A learned potential took the relaxation's first steps, and DFT finished it. No distortion of lower symmetry was looked for, except any that an order of spins or orbitals brings, so the crystal may be unstable against one.", "The values with spin–orbit coupling rest on a further run, with no atom moved and the spins started along c. All the others leave it out. In our tests on four compounds of Pb, formation energies lay 0.12 eV per atom below measured enthalpies on average without the coupling, and 0.03 below with it.", "The hull is built from a list of measured and predicted phases of these elements, in the same method. Most of those were relaxed by a learned potential and then loosely by DFT, which in a few left the potential's cell as it was.", "In our tests the cohesive energies of 22 transition metals missed by 0.4 eV per atom on average, and a compound carries its elements' errors in proportion.", "Without spin–orbit coupling, which lowers free atoms of Tl, Pb, Bi and Po, the cohesive energy is too high.", "The states at the Fermi level are averaged over about 0.1 eV.", "Our list of phases has no other structure of this formula, so none was compared."], "caution": "Some of these results are doubtful; see the notes after them.", "values": {"formation_energy_eV_per_atom": -1.236, "energy_above_hull_meV_per_atom": 90, "cohesive_energy_eV_per_atom": 4.24, "band_gap_eV": 0.0, "states_at_fermi_level_per_eV_per_atom": 0.72, "unenhanced_sommerfeld_coefficient_mJ_per_K2_per_mol_of_atoms": 1.7, "density_g_per_cm3": 5.4, "volume_Å3_per_atom": 27.24, "magnetic_order": "ferromagnetic", "kind_of_order_is_decided_in_this_method": false, "net_moment_μB_per_formula_unit": 1.1, "formation_energy_with_spin_orbit_eV_per_atom": -1.213, "band_gap_with_spin_orbit_eV": 0.0, "states_at_fermi_level_with_spin_orbit_per_eV_per_atom": 0.74, "dimensions_of_bonding": 3, "is_polar": false, "nearest_neighbours_Å": {"Sc–S": 2.42, "Ca–S": 2.78, "Ca–Bi": 3.22}, "neighbours": {"Ca": "1 S at 2.78 Å and 5 Bi (1 at 3.22 and 4 at 3.48 Å)", "Sc": "2 S at 2.42 Å (180° apart), 4 Bi at 3.23 Å and 4 Sc at 3.42 Å", "Bi": "5 Ca (1 at 3.22 and 4 at 3.48 Å) and 4 Sc at 3.23 Å", "S": "4 Sc at 2.42 Å and 2 Ca at 2.78 Å [SSc₄Ca₂ octahedron]"}, "shortest_distances_of_other_pairs_Å": {"Ca–Sc": 3.69}, "lowest_mixture_of_other_formulas": [{"formula": "Sc5Bi3", "space_group": "Pnma", "share_of_atoms": 0.32, "formation_energy_eV_per_atom": -0.734, "structure_is_from": "the Materials Project"}, {"formula": "CaS", "space_group": "Fm-3m", "share_of_atoms": 0.286, "formation_energy_eV_per_atom": -2.485, "structure_is_from": "the Materials Project"}, {"formula": "Ca2Sc3Bi4", "space_group": "P2_1/c", "share_of_atoms": 0.257, "formation_energy_eV_per_atom": -0.92, "structure_is_by_analogy": true}, {"formula": "Ca5Bi3", "space_group": "Pnma", "share_of_atoms": 0.137, "formation_energy_eV_per_atom": -1.048, "structure_is_from": "the Materials Project"}], "energy_above_that_mixture_meV_per_atom": 90}, "structure": {"cell": {"a": 4.837, "c": 16.301}, "sites": [["Ca", "4e", 0, 0, 0.1708], ["Sc", "4c", 0, 0.5, 0], ["Bi", "4e", 0, 0, 0.3684], ["S", "2a", 0, 0, 0]], "relaxed_in": "r²SCAN+rVV10", "before_relaxation": {"source": "a calculated one from the Alexandria database", "space_group": "I4/mmm", "cell": {"a": 4.881, "c": 16.387}, "sites": [["Ca", "4e", 0, 0, 0.1702], ["Sc", "4c", 0, 0.5, 0], ["Bi", "4e", 0, 0, 0.3688], ["S", "2a", 0, 0, 0]]}}, "notes_on_the_results": {"notes": ["The formation energy is relative to fcc Ca, hcp Sc (ferromagnetic in r²SCAN+rVV10, unlike the real metal; the moments lower that metal by about 40 meV per Sc atom), rhombohedral Bi and orthorhombic S₈.", "The magnetic order is undecided, since the lowest states are too close to rank with confidence. DFT often gives a metal weak moments that the real one lacks, so this one's may not be real."]}, "run_times": {"relaxation_and_ground_state": ["The learned potential PET-MAD, first guess at the structure, which DFT may not use (7 atoms): 12 s on 4 vCPUs (AMD EPYC).", "r²SCAN+rVV10 single point, 5 runs (7 atoms): from 6 s (200 k-points, light settings) to 22 s (200 k-points, spin-polarised, light settings) on 4 vCPUs (AMD EPYC), summing to 66 s.", "r²SCAN+rVV10 single point, 6 runs (spin-polarised): from 8 s (14 atoms, 100 k-points, light settings) to 21 s (14 atoms, 256 k-points) on 16 vCPUs (AMD EPYC), summing to 72 s.", "r²SCAN+rVV10 relaxation, 2 runs (spin-polarised): 14 s (7 atoms, 243 k-points, 5 steps) and 33 s (14 atoms, 256 k-points, 4 steps) on 16 vCPUs (AMD EPYC).", "r²SCAN+rVV10 single point with band energies (7 atoms, 512 k-points, bands at 127 k-points, spin-polarised): 16 s on 16 vCPUs (AMD EPYC).", "r²SCAN+rVV10 single point with density of states (7 atoms, 147 k-points, 1,176-point k-mesh for the density of states, spin-polarised): 17 s on 16 vCPUs (AMD EPYC).", "r²SCAN+rVV10+SOC single point with density of states (7 atoms, 147 k-points, 1,176-point k-mesh for the density of states): 29 s on 16 vCPUs (AMD EPYC).", "Together these used 53 vCPU-minutes."]}}